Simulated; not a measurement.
{"formula": "FeCu6Zn5", "space_group": "Cmmm", "property": "electric field gradients and quadrupole couplings", "method": {"name": "r²SCAN", "program": "dft", "known_error": "In our tests on 74 crystals, none a known magnet or with a U, 83 quadrupole couplings lay typically 10% from the measured ones, but small ones can be far off, and in four salts with nearly degenerate d orbitals Fe's Mössbauer splittings were mostly 1.6 to 3 times too large."}, "notes": ["The gradients are for atoms at rest. Vzz is the tensor's principal value of largest size. A coupling is the size of eQVzz/h, for the isotope's tabulated quadrupole moment Q (Stone, IAEA, INDC(NDS)-0833, 2021). A site's number counts its element's sites in the structure's order.", "The gradients are those of the magnetic state, whose order, uneven filling of the orbitals or slight distortion can give a site a gradient or an asymmetry that the structure's symmetry forbids. Where it makes a site's atoms differ, the largest is given. An NQR line leaves out the hyperfine field of that order, which would split it.", "The remaining notes are on the crystal's structure and ground state.", "r²SCAN puts the magnetic metals Cr, Fe and Co too low in energy beside many of their compounds, so one that has been made can seem unstable, most of all where that element is among its competing phases.", "r²SCAN can give a metal moments that are too large, or that the real one lacks, and can choose the wrong order."], "caution": "Some of these results are doubtful; see the notes after them.", "values": {"sites": {"Fe": {"Vzz_1e21_V_per_m2": 2.45, "asymmetry": 0.3}, "Cu1": {"Vzz_1e21_V_per_m2": 1.5, "asymmetry": 0.12, "Vzz_axis": "along b", "isotope": "63Cu", "quadrupole_coupling_size_MHz": 7.97, "highest_NQR_line_MHz": 3.99}, "Cu2": {"Vzz_1e21_V_per_m2": -0.38, "asymmetry": 0.46, "Vzz_axis": "at 61° to its shortest bond (to Zn)", "isotope": "63Cu", "quadrupole_coupling_size_MHz": 2.04, "highest_NQR_line_MHz": 1.06}, "Zn1": {"Vzz_1e21_V_per_m2": -2.42, "asymmetry": 0.27, "isotope": "67Zn", "quadrupole_coupling_size_MHz": 7.14, "highest_NQR_line_MHz": 2.11}, "Zn2": {"Vzz_1e21_V_per_m2": 0.95, "asymmetry": 0.67, "isotope": "67Zn", "quadrupole_coupling_size_MHz": 2.79, "highest_NQR_line_MHz": 0.78}, "Zn3": {"Vzz_1e21_V_per_m2": 0.35, "asymmetry": 0.78, "isotope": "67Zn", "quadrupole_coupling_size_MHz": 1.02, "highest_NQR_line_MHz": 0.28}}}, "structure": {"cell": {"a": 4.135, "b": 12.441, "c": 5.776}, "sites": [["Fe", "2a", 0, 0, 0], ["Cu", "4l", 0, 0.5, 0.2488], ["Cu", "8n", 0, 0.1678, 0.2484], ["Zn", "2d", 0, 0, 0.5], ["Zn", "4i", 0, 0.3362, 0], ["Zn", "4j", 0, 0.3344, 0.5]], "relaxed_in": "r²SCAN", "starting_structure": "a calculated one from the Alexandria database"}, "ground_state": {"method": "r²SCAN", "program": "dft", "energy_above_hull_meV_per_atom": 57, "magnetic_order": "ferromagnetic", "kind_of_order_is_decided_in_this_method": false}, "notes_on_the_results": {"notes": ["At Cu2, a coarser mesh of k-points changes the gradient by 7%.", "By Löwdin's projections, Cu1's d orbitals hold 9.79 electrons, and dxy + dx²−y² − (dxz + dyz)/2 − dz² is −0.01, with z along the axis of Vzz; Cu2's d orbitals hold 9.81 electrons, and dxy + dx²−y² − (dxz + dyz)/2 − dz² is +0.01, with z along the axis of Vzz. These counts move charge from anions to cations, so they compare only between sites with like neighbours, and to about 0.03 electron. A positive imbalance makes Vzz more positive, but uneven p orbitals, which aren't counted, often outweigh it.", "At Fe, Zn1, Zn2 and Zn3, a coarser mesh of k-points may change the gradient by up to a quarter, or by 0.04 × 10²¹ V/m² where it is small.", "The remaining notes are on the crystal's structure and ground state.", "The crystal's relaxation moved far from the starting structure.", "The magnetic order is undecided, since the states that were compared may fill their orbitals differently."]}, "run_times": {"this_property": ["r²SCAN single point with electric field gradients, 2 runs (12 atoms, spin-polarised): 58 s (576 k-points) and 2.3 min (1,200 k-points) on 16 vCPUs (Intel Xeon).", "r²SCAN single point (12 atoms, 600 k-points, spin-polarised): 83 s on 16 vCPUs (Intel Xeon).", "Together these used 75 vCPU-minutes."]}}